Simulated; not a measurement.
{"formula": "ZrPd3Au3", "space_group": "P6_3/m", "property": "relaxed structure and formation energy", "method": {"name": "r²SCAN", "program": "our DFT code", "known_error": "On alloys and other crystals with few anions or none in our tests, it missed measured formation enthalpies by 0.05 eV per atom and volumes by 1.5% on average. Its competing phases and elements may have used any of our builds. Put on one zero, their energies agreed within 0.13 meV per atom in nine of ten, but about one magnetic run in fifty ended in another state."}, "notes": ["A learned potential took the relaxation's first steps, and DFT finished it. No distortion of lower symmetry was looked for, except any that an order of spins or orbitals brings, so the crystal may be unstable against one.", "The values with spin–orbit coupling rest on a further run, with no atom moved. All the others leave it out. In our tests on six compounds, our DFT code and VASP differed by 0.01 eV per atom on average in the coupling's effect on the formation energy.", "The hull is built from a list of measured and predicted phases of these elements, in the same method. Most of those were relaxed by a learned potential and then loosely by DFT, which in a few left the potential's cell as it was.", "In our tests the cohesive energies of 22 transition metals missed by 0.4 eV per atom on average, and a compound carries its elements' errors in proportion.", "The states at the Fermi level are averaged over about 0.1 eV.", "The formation energy is relative to ω-Zr (lower in r²SCAN than its usual form), fcc Pd (ferromagnetic in r²SCAN, unlike the real metal; the moments lower that metal by about 10 meV per Pd atom) and fcc Au.", "Our list of phases has no other structure of this formula, so none was compared."], "values": {"formation_energy_eV_per_atom": -0.432, "energy_above_hull_meV_per_atom": 75, "cohesive_energy_eV_per_atom": 4.47, "band_gap_eV": 0.0, "states_at_fermi_level_per_eV_per_atom": 0.39, "unenhanced_sommerfeld_coefficient_mJ_per_K2_per_mol_of_atoms": 0.91, "density_g_per_cm3": 14.13, "volume_Å3_per_atom": 16.81, "magnetic_order": "none", "formation_energy_with_spin_orbit_eV_per_atom": -0.447, "band_gap_with_spin_orbit_eV": 0.0, "states_at_fermi_level_with_spin_orbit_per_eV_per_atom": 0.41, "dimensions_of_bonding": 3, "is_polar": false, "nearest_neighbours_Å": {"Pd–Au": 2.78, "Zr–Pd": 2.82}, "neighbours": {"Zr": "3 Pd at 2.82 Å and 9 Au (3 at 2.87 and 6 at 2.91 Å) [anticuboctahedron]", "Pd": "5 Au at 2.78 to 2.91 Å, 1 Zr at 2.82 Å and 6 Pd at 2.91 Å [anticuboctahedron]", "Au": "5 Pd at 2.78 to 2.91 Å, 3 Zr (1 at 2.87 and 2 at 2.91 Å) and 4 Au (2 at 2.90 and 2 at 2.96 Å) [anticuboctahedron]"}, "lowest_mixture_of_other_formulas": [{"formula": "ZrPd3Au4", "space_group": "Immm", "share_of_atoms": 0.571, "formation_energy_eV_per_atom": -0.449, "structure_is_from": "OQMD"}, {"formula": "ZrPd3Au2", "space_group": "Cmmm", "share_of_atoms": 0.429, "formation_energy_eV_per_atom": -0.585, "structure_is_by_analogy": true}], "energy_above_that_mixture_meV_per_atom": 75}, "structure": {"cell": {"a": 7.554, "c": 4.762}, "sites": [["Zr", "2c", "1/3", "2/3", 0.25], ["Pd", "6h", 0.052, 0.2438, 0.25], ["Au", "6h", 0.4662, 0.3706, 0.25]], "relaxed_in": "r²SCAN", "before_relaxation": {"source": "a calculated one from the Alexandria database", "space_group": "P6_3/m", "cell": {"a": 7.63, "c": 4.791}, "sites": [["Zr", "2c", "1/3", "2/3", 0.25], ["Pd", "6h", 0.0513, 0.243, 0.25], ["Au", "6h", 0.4665, 0.3714, 0.25]]}}, "notes_on_the_results": {"notes": ["No lower state came from starting with parallel or opposed spins."]}, "run_times": {"relaxation_and_ground_state": ["The learned potential PET-MAD, first guess at the structure, which DFT may not use (14 atoms): 16 s on 4 vCPUs (AMD EPYC).", "Our DFT code, r²SCAN single point, 3 runs (14 atoms): from 14 s (200 k-points, light settings) to 22 s (288 k-points, light settings) on 4 vCPUs (Intel Xeon), summing to 53 s.", "Our DFT code, r²SCAN single point, 7 runs: from 8 s (14 atoms, 200 k-points, spin-polarised, light settings) to 77 s (28 atoms, 144 k-points, spin-polarised, light settings) on 16 vCPUs (Intel Xeon), summing to 2.6 min.", "Our DFT code, r²SCAN relaxation (14 atoms, 200 k-points, 5 steps): 11 s on 16 vCPUs (Intel Xeon).", "Our DFT code, r²SCAN single point with band energies (14 atoms, 216 k-points, bands at 128 k-points): 18 s on 16 vCPUs (Intel Xeon).", "Our DFT code, r²SCAN single point with density of states (14 atoms, 96 k-points, 768-point k-mesh for the density of states): 13 s on 16 vCPUs (Intel Xeon).", "Our DFT code, r²SCAN+SOC single point with density of states (14 atoms, 96 k-points, 768-point k-mesh for the density of states): 40 s on 16 vCPUs (Intel Xeon).", "Together these used 69 vCPU-minutes."]}}